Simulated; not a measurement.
{"formula": "Rh2MnGe", "space_group": "I4/mmm", "property": "relaxed structure and ground state", "method": {"name": "PBE+D3", "program": "dft", "in_general": "The crystal is relaxed with density functional theory in a plane-wave PAW code, using PBE+D3, with spin. That is PBE, a GGA functional, with the D3(BJ) correction for dispersion forces. DFT starts from a learned potential's guess (PET-MAD or PET-OMat) where that lies near the starting structure, and from the starting structure too where the guess goes far. A few collinear magnetic orders are tried wherever a moment survives, and the relaxation keeps the starting symmetry unless such an order lowers it. All this is at 0 K, for perfectly ordered crystals, without zero-point energy, spin–orbit coupling or a Hubbard U."}, "values": {"volume_Å3_per_atom": 13.51, "density_g_per_cm3": 10.25, "formation_energy_eV_per_atom": -0.466, "band_gap_eV": 0.0, "magnetic_order": "antiferromagnetic", "net_spin_moment_μB_per_formula_unit": 0.0, "largest_atomic_spin_moment_μB": 3.48}, "structure": {"cell": {"a": 4.008, "c": 6.729}, "sites": [["Rh", "4d", 0, 0.5, 0.25], ["Mn", "2a", 0, 0, 0], ["Ge", "2b", 0, 0, 0.5]], "relaxed_in": "PBE+D3", "starting_structure": "a calculated one from the Materials Project", "before_relaxation": {"space_group": "Fm-3m", "cell": {"a": 6.041}, "sites": [["Rh", "8c", 0.25, 0.25, 0.25], ["Mn", "4a", 0, 0, 0], ["Ge", "4b", 0.5, 0.5, 0.5]]}}, "notes_on_the_results": {"notes": ["Relaxed Rh₂MnGe: space group I4/mmm, 4 atoms in the primitive cell, 13.51 Å³ per atom, 10.25 g/cm³", "The crystal began in space group Fm-3m with 4 atoms in the primitive cell, and lost some of that symmetry.", "Neighbours: Rh has 4 Mn at 2.62 Å, 4 Ge at 2.62 Å and 4 Rh at 2.83 Å [cuboctahedron]. Mn has 8 Rh at 2.62 Å and 4 Ge at 2.83 Å [cuboctahedron]. Ge has 8 Rh at 2.62 Å and 4 Mn at 2.83 Å [cuboctahedron].", "Formation energy: −0.466 eV per atom, from fcc Rh (space group Fm-3m), antiferromagnetic γ-Mn (space group I4/mmm, not its usual form) and Ge (space group Fd-3m).", "Magnetism: antiferromagnetic, with no net moment. Spins are parallel out to 4.01 Å, and opposed in all of the Mn–Mn pairs at 4.40 Å and in none at 5.67 Å. The spins form alternating (001) layers, 3.4 Å apart. In the usual cubic axes of the undistorted crystal, they are (100) layers. The moments within atomic spheres, whose radii are about 0.4 of each atom's shortest bond and so grow with it, are Mn ±3.48, Ge ±0.05 μB.", "This is the lowest state found from six collinear starts. On the structure to which parallel spins first relaxed, rougher runs with fewer k-points give the states these energies in meV per Mn, by the share of Mn–Mn pairs that are opposed: parallel, 0; 1/4 at 4.25 Å and half at 6.01 Å, +38; 2/3 at 4.25 Å and 1/3 at 6.01 Å, +55; this order (2/3 at 4.25 Å and none at 6.01 Å), +68. With each relaxed and with the full k-points, this state lies 54 meV per Mn below parallel spins. The list leaves out further states, from +71 up.", "This order ends lower than in the list, after a relaxation that strains the crystal by up to 11.2%.", "Parallel spins gain 25 meV per Mn by a distortion that changes the crystal's symmetry, to which an opposed order led, and the comparison allows for that.", "Band gap (PBE+D3): none, so it is a metal. Its electrons could fill whole bands, but these overlap the next by at least 0.96 eV. The density of states at the Fermi level, averaged over about 0.1 eV, is 0.26 per eV per atom."]}, "run_times": {"this_calculation": ["PBE+D3 single point, 9 runs (spin-polarised): from 6 s (4 atoms, 6×6×6 k-mesh) to 27 s (8 atoms, 810 k-points) on 4 vCPUs (Intel Xeon), summing to 2.4 min.", "PBE+D3 relaxation, 5 runs (spin-polarised): from 11 s (4 atoms, 9×9×9 k-mesh, 5 steps) to 45 s (8 atoms, 360 k-points, 9 steps) on 4 vCPUs (Intel Xeon), summing to 2.4 min.", "PBE+D3 relaxation, 2 runs (8 atoms, 810 k-points, spin-polarised, 5 steps): 9 to 23 s each on 16 vCPUs.", "PBE+D3 single point (4 atoms, 8×8×8 k-mesh, spin-polarised, light settings): 6 s on 4 vCPUs (Intel Xeon).", "PBE+D3 single point with band energies (8 atoms, 810 k-points, bands at 193 k-points, spin-polarised): 10 s on 16 vCPUs (AMD EPYC).", "s-dftd3, D3 dispersion energies at several volumes (8 atoms): 1 s on 4 vCPUs (Intel Xeon).", "Together these used 31 vCPU-minutes."]}}